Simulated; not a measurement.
{"formula": "Pb(OH)Cl", "space_group": "C2/m", "property": "band gap", "method": {"name": "HSE06, without phonons or spin–orbit coupling, but for the values that name the coupling", "program": "dft", "known_error": "In our tests on ten halides of Tl or Pb, HSE06 without spin–orbit coupling missed the measured gap by 0.3 eV on average, either way."}, "notes": ["HSE06's band edges were sought on its k-mesh, at points where the ground state's bands lie at or near their edges, and where its own levels pointed to a narrower gap. So a place that symmetry doesn't fix is usually taken from those bands, and is only rough.", "The change that spin–orbit coupling makes to the gap is from HSE06 made self-consistent with it.", "In our tests on five halides of Tl or Pb, HSE06's gap with the coupling was 0.4 to 1.0 eV narrower than the measured one.", "Coordinates of k are in the reciprocal axes of the conventional cell."], "values": {"band_gap_eV": 3.78, "gap_type": "direct", "valence_top_at": "near k = (1.03, 0, −0.35)", "conduction_bottom_at": "near k = (1.03, 0, −0.35)", "least_direct_gap_eV": 3.78, "band_gap_with_spin_orbit_eV": 3.49, "least_direct_gap_with_spin_orbit_eV": 3.49}, "structure": {"cell": {"a": 10.811, "b": 3.996, "c": 7.202, "beta": 117.46}, "sites": [["Pb", "4i", 0.1716, 0, 0.2379], ["O", "4i", 0.2002, 0, 0.5875], ["H", "4i", 0.1177, 0, 0.6078], ["Cl", "4i", 0.4334, 0, 0.1928]], "relaxed_in": "r²SCAN+rVV10", "starting_structure": "a measured one from the Crystallography Open Database"}, "ground_state": {"method": "r²SCAN+rVV10", "program": "dft", "energy_above_hull_meV_per_atom": 0, "band_gap_eV": 3.25, "band_gap_with_spin_orbit_eV": 2.96, "magnetic_order": "none"}, "notes_on_the_results": {"notes": ["The valence bands are as high at the zone-boundary point k = (1, 0, −0.5), to within 0.01 eV."]}, "run_times": {"this_property": ["HSE06 single point with band energies, 2 runs (8 atoms): 9 s (30 k-points, bands at 3 k-points) and 11 s (36 k-points, bands at 4 k-points) on 16 vCPUs (AMD EPYC).", "HSE06+SOC single point with band energies (8 atoms, 30 k-points, bands at 3 k-points): 31 s on 16 vCPUs (AMD EPYC).", "Together these used 14 vCPU-minutes."]}}